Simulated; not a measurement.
{"series": "Ions by the loss of OH from SeOₙ(OH)2, in the gas", "what_changes": "the number of O ligands, n", "about": "These values are gathered from the members' own records, and the series may have further members that aren't given here. A pair of members is compared in the methods that have both. The methods disagree on it if two put it in opposite orders, each by more than any stated margin, and it's otherwise too close to tell if one is within that margin. Signs are counted likewise. A percentage is null where the mean size is within the margin. Agreement between methods doesn't show that they're right.", "quantities": [{"quantity": "the threshold at 0 K of dissociative attachment, with the electron on what is lost, in eV", "methods_and_checks": ["A threshold is the least energy that an electron has to bring for the parts at rest, with no barrier or resonance calculated, and a negative one means that the step gives out energy. Single points in PySCF, in a triple-zeta basis with diffuse functions (quadruple zeta for CCSD(T)), on ωB97X-D3(BJ) structures, with a shared spin–orbit shift and, unless the value is vertical, zero-point energy. A member may never have been made. Each ion has the lowest form that any start reached. Other isomers weren't searched for, and may lie lower. Thresholds of attachment aren't checked against measurements."], "members": [{"member": "e⁻ + Se(OH)2 → Se(OH) + OH⁻", "ωB97M-V": 1.14, "PBE0-D3(BJ)": 1.23, "r²SCAN-D4": 1.19, "B2GP-PLYP-D3(BJ)": 1.07, "CCSD(T)": 1.12}, {"member": "e⁻ + SeO(OH)2 → SeO(OH) + OH⁻", "ωB97M-V": 1.13, "PBE0-D3(BJ)": 1.18, "r²SCAN-D4": 1.14, "B2GP-PLYP-D3(BJ)": 1.06, "CCSD(T)": 1.15}, {"member": "e⁻ + SeO2(OH)2 → SeO2(OH) + OH⁻", "ωB97M-V": 1.09, "PBE0-D3(BJ)": 1.1, "r²SCAN-D4": 0.95, "B2GP-PLYP-D3(BJ)": 1.04, "CCSD(T)": 1.16}], "agreement": {"margin": 0.05, "all methods": {"on_each_member's_sign": {"agree": 3, "disagree": 0}, "on_each_pair's_order": {"agree": 0, "disagree": 0, "too_close_to_tell": 3}}, "PBE0-D3(BJ) against ωB97M-V": {"on_each_member's_sign": {"agree": 3, "disagree": 0}, "on_each_pair's_order": {"agree": 0, "disagree": 0, "too_close_to_tell": 3}, "mean_difference": 0.05, "mean_absolute_difference_as_percent_of_the_mean_size": 4.5, "mean_absolute_difference_in_changes_between_members_as_percent_of_their_mean_size": null}, "r²SCAN-D4 against ωB97M-V": {"on_each_member's_sign": {"agree": 3, "disagree": 0}, "on_each_pair's_order": {"agree": 0, "disagree": 0, "too_close_to_tell": 3}, "mean_difference": -0.0267, "mean_absolute_difference_as_percent_of_the_mean_size": 6.0, "mean_absolute_difference_in_changes_between_members_as_percent_of_their_mean_size": null}, "B2GP-PLYP-D3(BJ) against ωB97M-V": {"on_each_member's_sign": {"agree": 3, "disagree": 0}, "on_each_pair's_order": {"agree": 0, "disagree": 0, "too_close_to_tell": 3}, "mean_difference": -0.0633, "mean_absolute_difference_as_percent_of_the_mean_size": 5.7, "mean_absolute_difference_in_changes_between_members_as_percent_of_their_mean_size": null}, "CCSD(T) against ωB97M-V": {"on_each_member's_sign": {"agree": 3, "disagree": 0}, "on_each_pair's_order": {"agree": 0, "disagree": 0, "too_close_to_tell": 3}, "mean_difference": 0.0233, "mean_absolute_difference_as_percent_of_the_mean_size": 3.3, "mean_absolute_difference_in_changes_between_members_as_percent_of_their_mean_size": null}}}, {"quantity": "the threshold at 0 K of dissociative ionisation, in eV", "methods_and_checks": ["A threshold is the least energy that an electron has to bring for the parts at rest, with no barrier or resonance calculated, and a negative one means that the step gives out energy. Single points in PySCF, in a triple-zeta basis with diffuse functions (quadruple zeta for CCSD(T)), on ωB97X-D3(BJ) structures, with a shared spin–orbit shift and, unless the value is vertical, zero-point energy. A member may never have been made. Each ion has the lowest form that any start reached. Other isomers weren't searched for, and may lie lower. The check that follows covers only the members that are marked as within it. On 16 measured thresholds of dissociative ionisation (of halomethanes, three hydrides and three carbonyls), ωB97M-V is off by a mean of 0.25 eV (2.1%), which passes the limit of 3% that was set beforehand, as do its trends."], "members": [{"member": "e⁻ + Se(OH)2 → Se(OH)⁺ + OH + 2 e⁻", "ωB97M-V": 11.97, "PBE0-D3(BJ)": 11.9, "r²SCAN-D4": 11.88, "B2GP-PLYP-D3(BJ)": 11.89, "CCSD(T)": 12.04}, {"member": "e⁻ + SeO(OH)2 → SeO(OH)⁺ + OH + 2 e⁻", "ωB97M-V": 11.88, "PBE0-D3(BJ)": 11.89, "r²SCAN-D4": 11.81, "B2GP-PLYP-D3(BJ)": 11.73, "CCSD(T)": 11.84}, {"member": "e⁻ + SeO2(OH)2 → SeO2(OH)⁺ + OH + 2 e⁻", "ωB97M-V": 13.22, "PBE0-D3(BJ)": 13.12, "r²SCAN-D4": 12.94, "B2GP-PLYP-D3(BJ)": 12.99, "CCSD(T)": 13.15}], "agreement": {"margin": 0.05, "all methods": {"on_each_member's_sign": {"agree": 3, "disagree": 0}, "on_each_pair's_order": {"agree": 2, "disagree": 0, "too_close_to_tell": 1}}, "PBE0-D3(BJ) against ωB97M-V": {"on_each_member's_sign": {"agree": 3, "disagree": 0}, "on_each_pair's_order": {"agree": 2, "disagree": 0, "too_close_to_tell": 1}, "mean_difference": -0.0533, "mean_absolute_difference_as_percent_of_the_mean_size": 0.5, "mean_absolute_difference_in_changes_between_members_as_percent_of_their_mean_size": 8.2}, "r²SCAN-D4 against ωB97M-V": {"on_each_member's_sign": {"agree": 3, "disagree": 0}, "on_each_pair's_order": {"agree": 3, "disagree": 0}, "mean_difference": -0.147, "mean_absolute_difference_as_percent_of_the_mean_size": 1.2, "mean_absolute_difference_in_changes_between_members_as_percent_of_their_mean_size": 15.7}, "B2GP-PLYP-D3(BJ) against ωB97M-V": {"on_each_member's_sign": {"agree": 3, "disagree": 0}, "on_each_pair's_order": {"agree": 3, "disagree": 0}, "mean_difference": -0.153, "mean_absolute_difference_as_percent_of_the_mean_size": 1.2, "mean_absolute_difference_in_changes_between_members_as_percent_of_their_mean_size": 11.2}, "CCSD(T) against ωB97M-V": {"on_each_member's_sign": {"agree": 3, "disagree": 0}, "on_each_pair's_order": {"agree": 3, "disagree": 0}, "mean_difference": -0.0133, "mean_absolute_difference_as_percent_of_the_mean_size": 0.5, "mean_absolute_difference_in_changes_between_members_as_percent_of_their_mean_size": 10.4}}}, {"quantity": "the threshold at 0 K of dissociative attachment, with the electron on what remains, in eV", "methods_and_checks": ["A threshold is the least energy that an electron has to bring for the parts at rest, with no barrier or resonance calculated, and a negative one means that the step gives out energy. Single points in PySCF, in a triple-zeta basis with diffuse functions (quadruple zeta for CCSD(T)), on ωB97X-D3(BJ) structures, with a shared spin–orbit shift and, unless the value is vertical, zero-point energy. A member may never have been made. Each ion has the lowest form that any start reached. Other isomers weren't searched for, and may lie lower. Thresholds of attachment aren't checked against measurements."], "members": [{"member": "e⁻ + Se(OH)2 → Se(OH)⁻ + OH", "ωB97M-V": 1.13, "PBE0-D3(BJ)": 1.13, "r²SCAN-D4": 1.12, "B2GP-PLYP-D3(BJ)": 1.11, "CCSD(T)": 1.13}, {"member": "e⁻ + SeO(OH)2 → SeO(OH)⁻ + OH", "ωB97M-V": 1.41, "PBE0-D3(BJ)": 1.44, "r²SCAN-D4": 1.47, "B2GP-PLYP-D3(BJ)": 1.39, "CCSD(T)": 1.45}, {"member": "e⁻ + SeO2(OH)2 → SeO2(OH)⁻ + OH", "ωB97M-V": -1.14, "PBE0-D3(BJ)": -1.05, "r²SCAN-D4": -1.07, "B2GP-PLYP-D3(BJ)": -1.16, "CCSD(T)": -1.02}], "agreement": {"margin": 0.05, "all methods": {"on_each_member's_sign": {"agree": 3, "disagree": 0}, "on_each_pair's_order": {"agree": 3, "disagree": 0}}, "PBE0-D3(BJ) against ωB97M-V": {"on_each_member's_sign": {"agree": 3, "disagree": 0}, "on_each_pair's_order": {"agree": 3, "disagree": 0}, "mean_difference": 0.04, "mean_absolute_difference_as_percent_of_the_mean_size": 3.3, "mean_absolute_difference_in_changes_between_members_as_percent_of_their_mean_size": 3.5}, "r²SCAN-D4 against ωB97M-V": {"on_each_member's_sign": {"agree": 3, "disagree": 0}, "on_each_pair's_order": {"agree": 3, "disagree": 0}, "mean_difference": 0.04, "mean_absolute_difference_as_percent_of_the_mean_size": 3.8, "mean_absolute_difference_in_changes_between_members_as_percent_of_their_mean_size": 3.1}, "B2GP-PLYP-D3(BJ) against ωB97M-V": {"on_each_member's_sign": {"agree": 3, "disagree": 0}, "on_each_pair's_order": {"agree": 3, "disagree": 0}, "mean_difference": -0.02, "mean_absolute_difference_as_percent_of_the_mean_size": 1.6, "mean_absolute_difference_in_changes_between_members_as_percent_of_their_mean_size": 0.0}, "CCSD(T) against ωB97M-V": {"on_each_member's_sign": {"agree": 3, "disagree": 0}, "on_each_pair's_order": {"agree": 3, "disagree": 0}, "mean_difference": 0.0533, "mean_absolute_difference_as_percent_of_the_mean_size": 4.3, "mean_absolute_difference_in_changes_between_members_as_percent_of_their_mean_size": 4.7}}}]}